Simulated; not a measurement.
{"formula": "C12H8Ca2O6", "space_group": "P2_1/c", "property": "orbital make-up of the electronic states", "method": {"name": "r²SCAN+rVV10, with Löwdin's projections of the states", "program": "our DFT code", "known_error": "In our tests on 61 crystals, our DFT code and VASP agreed within 0.05 eV on a centre and 1 point on a share nine times in ten, but another choice of orbitals often changes a share by 10 to 60% of itself, and typically moves a centre by 0.1 eV, or by 0.3 for an early metal's d and 0.7 for a metal's p."}, "notes": ["Our DFT code projects the states on free atoms' orbitals, made orthogonal by Löwdin's method, and our own script averages over energy, so counts and shares are approximate.", "A shell's centre is the mean energy of the middle 80% of its filled states, over all its element's atoms, and its marks are the means around their 10% and 90% points. Its count includes its share of the bonds, so a formally empty shell has one too.", "What a shell has below the lowest energy that is counted, as in the 2s bands of N, O and F, is left out, so its count can be short.", "Energies are from the valence-band top, and states are counted down to −12 eV. A shell may have gaps between its marks, so its centre is a mean and needn't be a level. Weight in a distant band can pull a mark far out, and the centre too.", "The shares of the highest filled and the lowest empty state are means over any states that are degenerate with them. Those within 0.3 eV can differ, since a flatter band nearby can outweigh that state.", "The rest of the states lies in shells that aren't named, such as most elements' outer s, or in no orbital, as between the atoms. Most metals' empty p shells aren't projected on, so their neighbours' counts and shares take in part of that weight.", "The empty d shell of Ca is projected on for the shares, and not for the counts.", "The d shell of Ca is wide enough to take in part of the neighbours' states, so its weight in the filled states can be too high.", "The remaining notes are on the crystal's structure and ground state.", "The gap in r²SCAN+rVV10 is typically 20 to 30% too narrow, by our tests."], "structure": {"cell": {"a": 12.527, "b": 7.66, "c": 5.79, "beta": 95.12}, "sites": [["Ca", "4e", 0.0484, 0.1211, 0.2795], ["H", "4e", 0.1203, 0.725, 0.9843], ["H", "4e", 0.2465, 0.5963, 0.7153], ["H", "4e", 0.3733, 0.1429, 0.6287], ["H", "4e", 0.4294, 0.6559, 0.892], ["C", "4e", 0.1894, 0.0717, 0.8084], ["C", "4e", 0.2998, 0.0264, 0.9089], ["C", "4e", 0.3156, 0.5589, 0.6261], ["C", "4e", 0.3866, 0.0757, 0.7937], ["C", "4e", 0.4172, 0.5917, 0.7247], ["C", "4e", 0.4921, 0.0423, 0.8896], ["O", "4e", 0.0582, 0.6626, 0.9184], ["O", "4e", 0.1106, 0.027, 0.9192], ["O", "4e", 0.1784, 0.1581, 0.6227]], "relaxed_in": "r²SCAN+rVV10", "starting_structure": "a measured one from the Crystallography Open Database"}, "values": {"filled_shells": {"H 1s": {"electrons_per_atom": 0.6, "centre_eV": -5.56, "lower_mark_eV": -9.6, "upper_mark_eV": -3.0}, "C 2p": {"electrons_per_atom": 2.7, "centre_eV": -4.87, "lower_mark_eV": -9.6, "upper_mark_eV": -1.1}, "O 2p": {"electrons_per_atom": 4.9, "centre_eV": -2.73, "lower_mark_eV": -6.5, "upper_mark_eV": -0.7}}, "shares_within_0.3_eV_of_the_valence_band_top_percent": {"C 2p": 91, "O 2p": 8, "the rest": 1}, "shares_within_0.3_eV_of_the_conduction_band_bottom_percent": {"C 2p": 82, "O 2p": 14, "Ca 3d": 1, "the rest": 3}, "shares_of_the_highest_filled_state_percent": {"C 2p": 95, "O 2p": 5, "the rest": 1}, "shares_of_the_lowest_empty_state_percent": {"C 2p": 82, "O 2p": 13, "Ca 3d": 1, "the rest": 3}}, "ground_state": {"method": "r²SCAN+rVV10", "program": "our DFT code", "energy_above_hull_meV_per_atom": 125, "magnetic_order": "none"}, "run_times": {"this_property": ["Our DFT code, r²SCAN+rVV10 single point with density of states, 2 runs (56 atoms, 60 k-points, 400-point k-mesh for the density of states): 1.8 to 2.1 min each on 16 vCPUs (AMD EPYC).", "Of these, the runs added for the analysis of the shells (methods run: r²SCAN+rVV10) used 28 vCPU-minutes.", "Of these, the runs added for the analysis of the band edges (methods run: r²SCAN+rVV10) used 34 vCPU-minutes.", "A calculation may also rest on runs that weren't added for it."]}}